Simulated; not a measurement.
{"formula": "HfSnS3", "space_group": "Pnma", "property": "point defect", "of": {"defect": "Sn on S's site", "site": ["S", "4c", 0.1723, 0.25, 0.4942]}, "method": {"name": "DD-RSH-CAM supercell at one k-point, with the atoms held where r²SCAN+rVV10 left them after a search in PBEsol, and corrected for its size", "program": "VASP 6.6.1, with our DFT code for the band gap and the permittivities, and pydefect 0.10.1 for the correction"}, "notes": ["Charges from +4 to −2 were calculated, in a supercell of 60 atoms whose images lie 9.9 Å apart. There, at one mean-value k-point, away from Γ, VASP relaxed 26 defect structures with PBEsol, and then, with r²SCAN+rVV10, the best at each charge that the defect held. A relaxation stops, often at its first step in the second functional, once it is predicted to gain under 4 meV more in the first or 8 meV in the second, and that gain is counted. One that runs out of steps may have up to 50 meV left. The size correction (after Kumagai and Oba) uses a static permittivity of 15 to 28 by axis. Of three sites it is on the one that is lowest at a charge of −2, by 0.06 and 1.20 eV in PBEsol. Its other charges were started only there, and on another site its levels may differ.", "The remaining notes are on the crystal's structure and ground state.", "The gap in r²SCAN+rVV10 is typically 20 to 30% too narrow, by our tests."], "caution": "Some of these results are doubtful; see the notes after them.", "structure": {"cell": {"a": 9.232, "b": 3.694, "c": 13.888}, "sites": [["Hf", "4c", 0.1604, 0.25, 0.0498], ["Sn", "4c", 0.0439, 0.25, 0.6712], ["S", "4c", 0.0142, 0.25, 0.8933], ["S", "4c", 0.1723, 0.25, 0.4942], ["S", "4c", 0.2691, 0.25, 0.2158]], "relaxed_in": "r²SCAN+rVV10", "starting_structure": "a measured one from the Crystallography Open Database"}, "values": {"host_band_gap_eV": 1.82, "stable_charges": [4, 3, 2, 1, 0, -1, -2], "further_charges_may_be_stable": true, "transition_levels": [{"charges": "+4/+3", "above_valence_band_eV": 0.73, "below_conduction_band_eV": 1.1}, {"charges": "+3/+2", "above_valence_band_eV": 0.77, "below_conduction_band_eV": 1.05}, {"charges": "+2/+1", "above_valence_band_eV": 1.05, "below_conduction_band_eV": 0.78}, {"charges": "+1/0", "above_valence_band_eV": 1.19, "below_conduction_band_eV": 0.63}, {"charges": "0/-1", "above_valence_band_eV": 1.25, "below_conduction_band_eV": 0.57}, {"charges": "-1/-2", "above_valence_band_eV": 1.44, "below_conduction_band_eV": 0.39}]}, "ground_state": {"method": "r²SCAN+rVV10", "program": "our DFT code", "energy_above_hull_meV_per_atom": 0, "magnetic_order": "none"}, "notes_on_the_results": {"notes": ["VASP then ran DD-RSH-CAM on seven of the defect's structures and on the perfect cell, with the atoms held. Those are the states that were stable in r²SCAN or might become so, and the hybrid hasn't tested any other charge. The valence-band top is the perfect cell's highest level, moved by r²SCAN's step from its k-point to the true top, and the gap of 1.8 eV is DD-RSH-CAM's by our DFT code. These values leave out spin–orbit coupling, which hardly changes the ground state's gap. DD-RSH-CAM's share of exact exchange falls from 100% at short range to 13% at long range, which is the inverse of the crystal's electronic permittivity, and is half way between at 0.4 Å. Where a band edge is made of d levels whose shell isn't full, DD-RSH-CAM's gap can be far too wide: by 1 to 3 eV in the monoxides from MnO to NiO (Liu et al., 2020, J. Phys.: Condens. Matter 32, 015502). In our tests it is 0.7 eV too wide in TiO₂, whose shell is empty, and in LiCoO₂, whose cobalt has no moment, it is 6.5 eV where HSE06 gives 4.2.", "As the Fermi level rises through the gap, the defect's charge goes from +4 to +3, then +2, then +1, then 0, then −1, then −2. (+4/+3) lies 0.73 eV above the valence-band top and 1.10 eV below the conduction-band bottom. (+3/+2) lies 0.77 eV above the valence-band top and 1.05 eV below the conduction-band bottom. (+2/+1) lies 1.05 eV above the valence-band top and 0.78 eV below the conduction-band bottom. (+1/0) lies 1.19 eV above the valence-band top and 0.63 eV below the conduction-band bottom. (0/−1) lies 1.25 eV above the valence-band top and 0.57 eV below the conduction-band bottom. (−1/−2) lies 1.44 eV above the valence-band top and 0.39 eV below the conduction-band bottom.", "Counting from the valence-band top, the study from r²SCAN+rVV10's energies, in HSE06's gap of 1.7 eV, has (+4/+3) at 0.53 eV; (+3/+2) at 0.64 eV; (+2/+1) at 0.85 eV; (+1/−1) at 1.04 eV; (−1/−2) at 1.29 eV. That puts (+4/+3) 1.14 eV, (+3/+2) 1.03 eV, (+2/+1) 0.82 eV, (+1/−1) 0.63 eV and (−1/−2) 0.38 eV below HSE06's conduction-band bottom.", "At a charge of −2, it has 2 Hf at 2.84 Å, 3 Sn at 2.96 to 3.01 Å and 1 S at 3.42 Å, where S had 2 Hf at 2.53 Å and 1 Sn at 2.73 Å, and lies 0.6 Å off the site. At a charge of −1, with one unpaired electron and 52% of the atoms' spin on two Sn, it has 2 Hf at 2.96 Å, 3 Sn at 3.01 to 3.05 Å and 2 S at 3.45 to 3.59 Å, where S had 2 Hf at 2.53 Å, 1 Sn at 2.73 Å and 1 S at 3.71 Å, and lies 0.6 Å off the site. At a charge of 0, it has 3 S at 2.88 to 3.46 Å, 2 Sn at 3.00 Å and 2 Hf at 3.05 Å, where S had 2 Hf at 2.53 Å and 1 Sn at 2.73 Å (of which 1 Sn is now 4.20 Å away), and lies 1.0 Å off the site. At a charge of +1, with one unpaired electron and 49% of the atoms' spin on one Sn and one Hf, it has 1 S at 2.73 Å, 2 Sn at 3.01 to 3.05 Å and 2 Hf at 3.16 to 3.21 Å, where S had 2 Hf at 2.53 Å and 1 Sn at 2.73 Å (of which 1 Sn is now 4.36 Å away), and lies 1.2 Å off the site. At a charge of +2, it has 1 S at 2.60 Å and 2 Sn at 2.91 to 3.05 Å, where S had 2 Hf at 2.53 Å and 1 Sn at 2.73 Å (of which 2 Hf are now 3.21 to 3.58 Å away and 1 Sn is now 4.54 Å away), and lies 1.4 Å off the site.", "No charge more positive than +4 was calculated, though it may reach one, so a level may be missing. Only the nearest neighbours are listed, so longer bonds may be left out.", "In r²SCAN another spin lay about as low at a charge of +2. The hybrid wasn't run with that spin, so such a charge may be more stable than it seems here.", "The charges +3, +1, 0 and −1 are stable by 0.09 eV at most, which is within this method's error, so they may not all be stable."], "on_the_method": {"known_error": "This sort of defect wasn't checked systematically, but donors' levels deeper than 0.1 eV were 0.4 eV from measured ones on average, and anion vacancies' 0.2 eV."}}, "run_times": {"this_property": ["Our DFT code, r²SCAN DFPT permittivity and Born charges with their ground state (20 atoms, 60 k-points, further k-points of its own for the field's response): 2.6 min on 16 vCPUs (AMD EPYC).", "Our DFT code, RPA@r²SCAN dielectric matrix at one q-point with its ground state (20 atoms, 3 k-points, 1,976 empty bands, 150 eV screening cutoff): 2.3 min on 16 vCPUs (Intel Xeon).", "Our DFT code, DD-RSH-CAM single point (20 atoms, 32 k-points): 3.3 min on 32 vCPUs (Intel Xeon).", "Our DFT code, DD-RSH-CAM's screened stand-in single point with band energies (20 atoms, 32 k-points, bands at 4 k-points): 4.3 min on 32 vCPUs (Intel Xeon).", "Our DFT code, r²SCAN single point, 2 runs (20 atoms): 7 s (20 k-points) and 30 s (84 k-points) on 4 vCPUs (AMD EPYC).", "Our DFT code, r²SCAN single point with band energies, 2 runs (20 atoms, 20 k-points): 11 s (bands at 20 k-points) and 14 s (bands at 92 k-points) on 16 vCPUs (AMD EPYC).", "Our DFT code, HSE06 single point with band energies (20 atoms, 32 k-points, bands at 4 k-points): 3.8 min on 32 vCPUs (AMD EPYC).", "Our DFT code, r²SCAN single point with band energies (20 atoms, 48 k-points, bands at 4 k-points): 32 s on 4 vCPUs (AMD EPYC).", "Our DFT code, r²SCAN DFPT Γ-point phonons, permittivity and Born charges with their ground state (20 atoms, 60 k-points, further k-points of its own for the field's response): 3.5 min on 16 vCPUs (AMD EPYC).", "pydefect, finite-size charge corrections, 34 runs: 2 to 4 s each on 4 vCPUs, summing to 77 s.", "Its runs, timed or not, include those on the perfect crystal, and the semilocal search for the defect's structures."]}}